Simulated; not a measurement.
{"material": "CuPd(110) on O-ended PtCoO₂(0001) (delafossite structure)", "family": "metal films on metallic oxides", "design": {"metal": "CuPd(110)", "substrate": "PtCoO2(0001):O"}, "interface": "CuPd(110) on O-ended PtCoO₂(0001) (delafossite structure)", "metal_structure": "caesium chloride", "model": "A clean film on a clean face, at 0 K. It is strained to a common cell with at least six of its atoms to a layer, and never to a smaller one or a multiple of that, even where the two lattices match, so it usually meets the face at many different sites. The work of adhesion is the work to part them, or twice the metal's surface energy if that is less. The contact angle follows from it by the Young–Dupré equation.", "method": "r²SCAN+rVV10 with PAW at 450 eV, in the DFT code. The learned potential PET-MAD searched for the face's reconstruction and the film's placing, and DFT relaxed the lowest that it found, with the ceramic's lower half held and the film's outer layers rigid. There is no dipole correction. Each material's crystal and surface energy, and an insulator's band edges, were calculated once beforehand, and aren't among this design's timed runs.", "check_against_measurements": {"summary": "No measurement of wetting was found for these crystals, so the values are unchecked. On insulating oxides and halides, the same method's changes were 0.73 J/m² off, against 0.84 for predicting none.", "properties": {}}, "warnings": ["This face's ending names its highest atoms, or an ionic crystal's highest cation, which needn't make up its whole outer plane.", "The film is perfectly ordered, and none of its elements is let gather at a face. Its contact angle is only formal."], "caution": "Some of these results are doubtful; see the notes after them.", "work_of_adhesion_J_per_m2": 2.79, "work_to_part_J_per_m2": 2.79, "work_to_part_before_sides_relax_J_per_m2": 3.04, "work_to_part_by_PET_MAD_J_per_m2": 2.02, "given_back_as_sides_relax_J_per_m2": {"film": 0.06, "ceramic": 0.2}, "contact_angle_degrees": 65, "metal_surface_energy_J_per_m2": 1.95, "ceramic_surface_energy_mean_of_both_faces_J_per_m2": 2.87, "first_layer_above_highest_ceramic_atom_angstrom": 1.96, "first_layer_to_nearest_ceramic_atom": {"Cu–Pt": {"least_angstrom": 5.94, "mean_angstrom": 5.99, "film_atoms": 6, "film_atoms_near_the_least": 6, "near_means_within_angstrom": 0.35}, "Cu–O": {"least_angstrom": 1.93, "mean_angstrom": 2.04, "film_atoms": 6, "film_atoms_near_the_least": 5, "near_means_within_angstrom": 0.35}, "Cu–Co": {"least_angstrom": 3.07, "mean_angstrom": 3.16, "film_atoms": 6, "film_atoms_near_the_least": 6, "near_means_within_angstrom": 0.35}, "Pd–Pt": {"least_angstrom": 6.02, "mean_angstrom": 6.11, "film_atoms": 6, "film_atoms_near_the_least": 6, "near_means_within_angstrom": 0.35}, "Pd–O": {"least_angstrom": 2.1, "mean_angstrom": 2.17, "film_atoms": 6, "film_atoms_near_the_least": 6, "near_means_within_angstrom": 0.35}, "Pd–Co": {"least_angstrom": 3.11, "mean_angstrom": 3.26, "film_atoms": 6, "film_atoms_near_the_least": 6, "near_means_within_angstrom": 0.35}}, "in_the_top_angstrom_of_a_cell_of_the_bare_face": "1 O and 1 Co", "area_angstrom2": 75.3, "film_principal_strains": [0.0371, -0.0274], "angle_as_laid_between_film_shortest_in_plane_bond_and_face_shortest_repeat_degrees": 0.0, "k_mesh": [4, 3, 1], "crystals": ["PtCoO₂ is indexed in R-3m, with a = 2.811 Å, c = 17.763 Å, as DFT relaxed it. It started from the Materials Project's entry mp-19210, which PET-MAD relaxed first.", "CuPd is indexed in Pm-3m, with a = 2.966 Å, as DFT relaxed it. It started from the Crystallography Open Database's entry 9008813, which PET-MAD relaxed first."], "structure_relaxed_by_PET_MAD": {"cell_angstrom": [[-1.406, 7.304, 0.0], [-9.84, -2.435, 0.0], [0.0, 0.0, 29.201]], "elements": ["Pt", "Pt", "Pt", "Pt", "Pt", "Pt", "Pt", "Pt", "Pt", "Pt", "Pt", "O", "O", "O", "O", "O", "O", "O", "O", "O", "O", "O", "Co", "Co", "Co", "Co", "Co", "Co", "Co", "Co", "Co", "Co", "Co", "O", "O", "O", "O", "O", "O", "O", "O", "O", "O", "O", "Pt", "Pt", "Pt", "Pt", "Pt", "Pt", "Pt", "Pt", "Pt", "Pt", "Pt", "O", "O", "O", "O", "O", "O", "O", "O", "O", "O", "O", "Co", "Co", "Co", "Co", "Co", "Co", "Co", "Co", "Co", "Co", "Co", "O", "O", "O", "O", "O", "O", "O", "O", "O", "O", "O", "Pd", "Pd", "Pd", "Pd", "Pd", "Pd", "Cu", "Cu", "Cu", "Cu", "Cu", "Cu", "Pd", "Pd", "Pd", "Pd", "Pd", "Pd", "Cu", "Cu", "Cu", "Cu", "Cu", "Cu", "Pd", "Pd", "Pd", "Pd", "Pd", "Pd", "Cu", "Cu", "Cu", "Cu", "Cu", "Cu", "Pd", "Pd", "Pd", "Pd", "Pd", "Pd", "Cu", "Cu", "Cu", "Cu", "Cu", "Cu"], "positions_angstrom": [[-7.026, 0.805, 5.5], [-8.432, 3.24, 5.5], [-4.215, 0.805, 5.5], [-5.621, 3.24, 5.5], [-7.026, 5.674, 5.5], [-1.404, 0.805, 5.5], [-2.809, 3.24, 5.5], [-4.215, 5.674, 5.5], [-8.432, -1.63, 5.5], [-9.838, 0.805, 5.5], [-1.404, 5.674, 5.5], [-7.028, 0.812, 7.541], [-8.433, 3.247, 7.541], [-4.216, 0.812, 7.541], [-5.622, 3.247, 7.541], [-7.028, 5.682, 7.541], [-1.405, 0.812, 7.541], [-2.811, 3.247, 7.541], [-4.216, 5.682, 7.541], [-8.433, -1.623, 7.541], [-9.839, 0.812, 7.541], [-1.405, 5.682, 7.541], [-8.433, 0.0, 8.509], [-9.839, 2.435, 8.509], [-5.622, 0.0, 8.509], [-7.028, 2.435, 8.509], [-8.433, 4.87, 8.509], [-2.811, 0.0, 8.509], [-4.216, 2.435, 8.509], [-5.622, 4.87, 8.509], [-9.839, -2.434, 8.509], [-1.405, 2.435, 8.509], [-2.811, 4.87, 8.509], [-8.434, 1.623, 9.483], [-9.84, 4.058, 9.483], [-5.623, 1.623, 9.483], [-7.028, 4.058, 9.483], [-7.028, -0.812, 9.483], [-2.811, 1.623, 9.483], [-4.217, 4.058, 9.483], [-4.217, -0.812, 9.483], [-9.84, -0.812, 9.483], [-1.406, 4.058, 9.483], [-2.811, 6.492, 9.483], [-8.439, 1.625, 11.49], [-9.846, 4.06, 11.486], [-5.628, 1.616, 11.495], [-7.032, 4.055, 11.493], [-7.033, -0.81, 11.492], [-2.817, 1.61, 11.487], [-4.222, 4.042, 11.491], [-4.221, -0.824, 11.492], [-9.846, -0.813, 11.485], [-1.412, 4.052, 11.484], [-2.817, 6.482, 11.486], [-8.442, 1.633, 13.482], [-9.854, 4.068, 13.474], [-5.629, 1.611, 13.492], [-7.031, 4.057, 13.488], [-7.036, -0.801, 13.488], [-2.818, 1.598, 13.474], [-4.22, 4.026, 13.482], [-4.221, -0.836, 13.484], [-9.851, -0.811, 13.472], [-1.418, 4.05, 13.47], [-2.818, 6.473, 13.471], [-7.042, 0.82, 14.464], [-8.451, 3.259, 14.448], [-4.222, 0.785, 14.452], [-5.63, 3.234, 14.463], [-7.039, 5.679, 14.463], [-1.411, 0.792, 14.439], [-2.812, 3.217, 14.445], [-4.219, 5.65, 14.447], [-8.449, -1.613, 14.446], [-9.853, 0.814, 14.44], [-1.413, 5.672, 14.44], [-8.461, 0.021, 15.421], [-9.853, 2.442, 15.397], [-5.625, 0.006, 15.432], [-7.056, 2.473, 15.444], [-8.459, 4.897, 15.408], [-2.799, -0.043, 15.398], [-4.194, 2.39, 15.435], [-5.613, 4.85, 15.426], [-9.845, -2.443, 15.411], [-1.403, 2.412, 15.394], [-2.797, 4.831, 15.413], [-2.757, 9.64, 17.5], [-7.623, 8.198, 17.509], [-3.957, 6.963, 17.487], [-11.325, 9.856, 17.502], [-8.734, 5.252, 17.495], [-6.473, 11.357, 17.498], [-5.283, 9.163, 17.334], [-10.053, 7.513, 17.338], [-6.351, 6.126, 17.492], [-4.031, 11.996, 17.335], [-11.263, 4.876, 17.346], [-8.805, 10.385, 17.335], [-4.592, 10.452, 19.482], [-9.467, 9.063, 19.485], [-5.739, 7.602, 19.53], [-2.005, 5.929, 19.483], [-10.645, 6.266, 19.484], [-6.917, 4.622, 19.531], [-3.276, 8.198, 19.56], [-8.185, 6.826, 19.526], [-4.471, 5.39, 19.527], [-11.948, 8.53, 19.564], [-9.376, 4.0, 19.561], [-7.03, 9.768, 19.467], [-2.681, 9.549, 21.604], [-7.601, 8.331, 21.604], [-3.853, 6.708, 21.604], [-11.35, 9.954, 21.604], [-8.773, 5.491, 21.604], [-6.43, 11.172, 21.604], [-5.141, 8.94, 21.604], [-10.061, 7.723, 21.604], [-6.313, 6.1, 21.604], [-3.97, 11.781, 21.604], [-11.232, 4.882, 21.604], [-8.89, 10.563, 21.604], [-4.556, 10.36, 23.701], [-9.475, 9.143, 23.701], [-5.727, 7.52, 23.701], [-1.978, 5.897, 23.701], [-10.647, 6.302, 23.701], [-6.898, 4.679, 23.701], [-3.267, 8.129, 23.701], [-8.187, 6.911, 23.701], [-4.438, 5.288, 23.701], [-11.935, 8.534, 23.701], [-9.358, 4.071, 23.701], [-7.016, 9.752, 23.701]]}, "structure_relaxed_by_DFT": {"cell_angstrom": [[-1.406, 7.304, 0.0], [-9.84, -2.435, 0.0], [0.0, 0.0, 29.201]], "elements": ["Pt", "Pt", "Pt", "Pt", "Pt", "Pt", "Pt", "Pt", "Pt", "Pt", "Pt", "O", "O", "O", "O", "O", "O", "O", "O", "O", "O", "O", "Co", "Co", "Co", "Co", "Co", "Co", "Co", "Co", "Co", "Co", "Co", "O", "O", "O", "O", "O", "O", "O", "O", "O", "O", "O", "Pt", "Pt", "Pt", "Pt", "Pt", "Pt", "Pt", "Pt", "Pt", "Pt", "Pt", "O", "O", "O", "O", "O", "O", "O", "O", "O", "O", "O", "Co", "Co", "Co", "Co", "Co", "Co", "Co", "Co", "Co", "Co", "Co", "O", "O", "O", "O", "O", "O", "O", "O", "O", "O", "O", "Pd", "Pd", "Pd", "Pd", "Pd", "Pd", "Cu", "Cu", "Cu", "Cu", "Cu", "Cu", "Pd", "Pd", "Pd", "Pd", "Pd", "Pd", "Cu", "Cu", "Cu", "Cu", "Cu", "Cu", "Pd", "Pd", "Pd", "Pd", "Pd", "Pd", "Cu", "Cu", "Cu", "Cu", "Cu", "Cu", "Pd", "Pd", "Pd", "Pd", "Pd", "Pd", "Cu", "Cu", "Cu", "Cu", "Cu", "Cu"], "positions_angstrom": [[-7.026, 0.805, 5.5], [-8.432, 3.24, 5.5], [-4.215, 0.805, 5.5], [-5.621, 3.24, 5.5], [-7.026, 5.674, 5.5], [-1.404, 0.805, 5.5], [-2.809, 3.24, 5.5], [-4.215, 5.674, 5.5], [-8.432, -1.63, 5.5], [-9.838, 0.805, 5.5], [-1.404, 5.674, 5.5], [-7.028, 0.812, 7.541], [-8.433, 3.247, 7.541], [-4.216, 0.812, 7.541], [-5.622, 3.247, 7.541], [-7.028, 5.682, 7.541], [-1.405, 0.812, 7.541], [-2.811, 3.247, 7.541], [-4.216, 5.682, 7.541], [-8.433, -1.623, 7.541], [-9.839, 0.812, 7.541], [-1.405, 5.682, 7.541], [-8.433, 0.0, 8.509], [-9.839, 2.435, 8.509], [-5.622, 0.0, 8.509], [-7.028, 2.435, 8.509], [-8.433, 4.87, 8.509], [-2.811, 0.0, 8.509], [-4.216, 2.435, 8.509], [-5.622, 4.87, 8.509], [-9.839, -2.434, 8.509], [-1.405, 2.435, 8.509], [-2.811, 4.87, 8.509], [-8.434, 1.623, 9.483], [-9.84, 4.058, 9.483], [-5.623, 1.623, 9.483], [-7.028, 4.058, 9.483], [-7.028, -0.812, 9.483], [-2.811, 1.623, 9.483], [-4.217, 4.058, 9.483], [-4.217, -0.812, 9.483], [-9.84, -0.812, 9.483], [-1.406, 4.058, 9.483], [-2.811, 6.492, 9.483], [-8.43, 1.632, 11.482], [-9.838, 4.066, 11.479], [-5.621, 1.625, 11.488], [-7.022, 4.063, 11.485], [-7.025, -0.801, 11.485], [-2.809, 1.618, 11.479], [-4.216, 4.051, 11.485], [-4.214, -0.815, 11.484], [-9.838, -0.808, 11.479], [-1.404, 4.059, 11.477], [-2.81, 6.488, 11.479], [-8.426, 1.64, 13.472], [-9.839, 4.075, 13.463], [-5.619, 1.626, 13.485], [-7.016, 4.068, 13.478], [-7.022, -0.789, 13.477], [-2.809, 1.61, 13.464], [-4.215, 4.041, 13.477], [-4.212, -0.82, 13.474], [-9.839, -0.805, 13.464], [-1.407, 4.058, 13.459], [-2.811, 6.482, 13.465], [-7.028, 0.829, 14.457], [-8.436, 3.265, 14.439], [-4.21, 0.801, 14.445], [-5.619, 3.249, 14.46], [-7.025, 5.69, 14.453], [-1.401, 0.805, 14.432], [-2.802, 3.231, 14.437], [-4.211, 5.668, 14.442], [-8.434, -1.608, 14.439], [-9.84, 0.821, 14.431], [-1.402, 5.68, 14.431], [-8.45, 0.028, 15.419], [-9.84, 2.448, 15.384], [-5.611, 0.016, 15.44], [-7.046, 2.479, 15.447], [-8.439, 4.9, 15.401], [-2.794, -0.024, 15.396], [-4.183, 2.405, 15.442], [-5.61, 4.871, 15.436], [-9.836, -2.435, 15.407], [-1.394, 2.424, 15.384], [-2.789, 4.844, 15.413], [-2.718, 9.617, 17.48], [-7.593, 8.209, 17.446], [-3.911, 6.89, 17.47], [-11.323, 9.878, 17.479], [-8.73, 5.309, 17.471], [-6.456, 11.302, 17.448], [-5.224, 9.102, 17.329], [-10.037, 7.57, 17.331], [-6.321, 6.103, 17.429], [-4.005, 11.929, 17.328], [-11.239, 4.875, 17.332], [-8.82, 10.407, 17.331], [-4.593, 10.442, 19.44], [-9.468, 9.07, 19.44], [-5.742, 7.581, 19.473], [-2.01, 5.934, 19.446], [-10.649, 6.274, 19.447], [-6.914, 4.625, 19.474], [-3.287, 8.194, 19.524], [-8.181, 6.844, 19.484], [-4.477, 5.362, 19.487], [-11.952, 8.54, 19.531], [-9.373, 4.013, 19.522], [-7.031, 9.754, 19.435], [-2.696, 9.552, 21.54], [-7.616, 8.334, 21.54], [-3.867, 6.711, 21.54], [-11.364, 9.958, 21.54], [-8.787, 5.494, 21.54], [-6.444, 11.175, 21.54], [-5.156, 8.943, 21.54], [-10.076, 7.726, 21.54], [-6.327, 6.103, 21.54], [-3.984, 11.784, 21.54], [-11.247, 4.885, 21.54], [-8.904, 10.566, 21.54], [-4.57, 10.363, 23.638], [-9.49, 9.146, 23.638], [-5.742, 7.523, 23.638], [-1.993, 5.9, 23.638], [-10.661, 6.306, 23.638], [-6.913, 4.682, 23.638], [-3.282, 8.132, 23.638], [-8.202, 6.914, 23.638], [-4.453, 5.291, 23.638], [-11.95, 8.537, 23.638], [-9.373, 4.074, 23.638], [-7.03, 9.755, 23.638]]}, "notes_on_the_results": {"known_limit": "There is no Hubbard U, and no spin unless the metal is a magnet, so the oxide's metal ions at the cut face may be poorly described. "}, "run_times": ["search of a film's placings with PET-MAD (136 atoms): 81 s on 16 vCPUs (AMD EPYC).", "r²SCAN+rVV10 relaxation of a slab, 5 runs (48 to 136 atoms): 80 to 815 s each on 16 vCPUs (AMD EPYC, Intel Xeon)."]}